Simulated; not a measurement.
{"formula": "NaMnFeS3", "space_group": "P2_1/m", "property": "plasma frequency and Fermi velocity", "method": {"name": "r²SCAN", "program": "The DFT code and BoltzTraP2 26.3.1", "known_error": "In our tests on 28 metals, its plasma frequencies missed the measured ones by 13% in the median and were mostly too high, most of all in the magnets Fe and FeSn, at 1.7 and 2.6 times the measured."}, "notes": ["BoltzTraP2 interpolated the bands from 595 irreducible k-points. The sums over the Fermi surface are at 300 K, without spin–orbit coupling. The plasma frequency is Drude's, unscreened. All electrons are taken to have one mean free path λ, which isn't calculated. Correlations that make electrons heavier are left out.", "These are the figures of the magnetic order that is given, and can change much with that order.", "The remaining notes are on the crystal's structure and ground state.", "Without a U, r²SCAN can turn an insulating sulfide or selenide with moments into a metal, as r²SCAN did GaV₄S₈ in our tests, though most such metals had no gap in HSE06 either.", "r²SCAN can give a metal moments that are too large, or that the real one lacks, and can choose the wrong order."], "caution": "Some of these results are doubtful; see the notes after them.", "structure": {"cell": {"a": 7.727, "b": 3.554, "c": 9.174, "beta": 103.15}, "sites": [["Na", "2e", 0.1815, 0.25, 0.1975], ["Mn", "2e", 0.644, 0.25, 0.1198], ["Fe", "2e", 0.0933, 0.25, 0.5981], ["S", "2e", 0.126, 0.25, 0.8504], ["S", "2e", 0.5524, 0.25, 0.843], ["S", "2e", 0.7902, 0.25, 0.4973]], "relaxed_in": "r²SCAN", "starting_structure": "a calculated one from the Alexandria database"}, "values": {"plasma_frequency_eV": 1.53, "rms_fermi_velocity_1e5_m_per_s": 3.06, "resistivity_times_mean_free_path_1e-16_ohm_m2": 64.7, "lowest_plasma_frequency_eV": 0.24, "highest_plasma_frequency_eV": 2.57, "resistivity_times_mean_free_path_along_best_axis_1e-16_ohm_m2": 23.0, "resistivity_times_mean_free_path_along_worst_axis_1e-16_ohm_m2": null}, "ground_state": {"method": "r²SCAN", "program": "dft", "energy_above_hull_meV_per_atom": 40, "magnetic_order": "antiferromagnetic"}, "notes_on_the_results": {"notes": ["The plasma frequency is 2.57 eV along b, 0.62 at 6° from a and 0.24 at 6° from the normal to the ab plane, with a root mean square of 1.53. On their own k-mesh, these sums have 0.20 states per eV and atom at the Fermi level.", "The resistivity times λ is 23.0 × 10⁻¹⁶ Ω m² along b, 382 at 6° from a and 2500 at 6° from the normal to the ab plane, with a harmonic mean of 64.7. A product of over 999 isn't given as a value, since it is only rough, and the k-mesh's noise can make it far too low.", "Its free electrons move almost only along one direction. Such a metal often opens a gap by a Peierls distortion, which needs a larger cell or less symmetry than the relaxation allows.", "The remaining notes are on the crystal's structure and ground state.", "The crystal's relaxation moved far from the starting structure.", "In its magnetic order, a distortion strains the crystal by up to 0.6% and shifts atoms by up to 0.09 Å, which is averaged out in the structure that is given."]}, "run_times": {"this_property": ["r²SCAN single point with band energies, 6 runs (24 atoms, 240 k-points, spin-polarised): from 1.8 min to 5.6 min (both of those: bands at 320 k-points) on 16 vCPUs, summing to 20 min.", "BoltzTraP2, band interpolation and Boltzmann transport, 3 runs (24 atoms, 6 bands): from 2 s (91 irreducible k-points) to 3 s (595 irreducible k-points) on 4 vCPUs (Intel Xeon), summing to 8 s.", "Together these used 5.4 vCPU-hours."]}}